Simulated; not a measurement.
{"subject": "A step of wet etching: the W–O bond of WO₂(OH)–OWO₂OH, attacked in water by NH₂OH, by its O, with 3 further water molecules", "context": "The cluster is a free molecule that stands for one site of WO₃, as on the metal in an oxidising bath, with no lattice to hold it. A metal starts with at most four neighbours here, fewer than it has in many solids, and so may react far more easily than its film. Its levels include its uptake of water, which is taken to be fast, so they aren't like for like with a nonmetal's. It can take up only the case's own few waters, which it shares with any second metal, so it may still have too few. The etchant is met in hydroxylamine strippers. Clusters and etchants are crossed systematically, so this needn't be a workable etch, and one step's rate isn't a film's etch rate.", "cluster_smiles": "[O]=[W](=[O])([OH])[O:2][W:1](=[O])(=[O])[OH]", "etchant_smiles": "[OH:3]N", "numbered_atoms": "1 is the centre, 2 leaves it, and 3 or an atom like it attacks. Protons on N, O, S and halogens are free to move, so the names are of the starting forms.", "total_charge": 0, "method": {"search": "A learned potential (OrbMol-v2), with a correction for the solvent that we fitted to DFT, searched at random for the complexes, intermediates and saddles, with protons passing directly or by way of the other molecules. It kept only paths on which the named etchant breaks the named bond, though a water may bind the centre too, and which leave the cluster's other bonds whole. So an attack by another of the molecules, on another bond or on a capping group may be faster. It also left out structures with a further bridge to a metal, which can be much lower. Most of that search ran on a quicker network that we taught to copy the potential, which then refined the lowest. A second search tried more of the waters on each metal, and other ways of sharing them and their protons, at the minima and saddles of the likelier paths, and a third did so again at those that then seemed to decide the barrier. DFT converged those that seemed clearly lower, and ωB97M-V chose among them. B3LYP-D4 binds each of a metal's ligands about 10 kJ/mol more weakly than ωB97M-V. That, and its liking for H₃O⁺, were then allowed for in choosing those forms, the paths and the side wells. All structures are closed shells, so no path by way of radicals, or of the solid's own electrons and holes, was searched.", "structures_and_vibrations": "B3LYP-D4 in PySCF, in a C-PCM continuum of water with SMD's radii (but at least 2 Å for metals), then converged the lowest candidates, followed each saddle downhill to both its ends by relaxations in short steps, and gave the vibrations, by differences of its forces. Its basis is def2-SVP on H to F, and def2-TZVP on heavier atoms without the main groups' f functions, with diffuse functions on N, chalcogens and halogens. Every structure, vibration and energy here is from DFT or beyond. ", "energies": "Final energies are single points by PySCF, in the def2-TZVPD basis with density fitting, in SMD's continuum of water at 25 °C, with SMD18's radii for Br and I and at least 2 Å for each metal. Elements past Kr have def2's scalar-relativistic core potentials, and there is no other relativity, no spin–orbit coupling and no counterpoise correction. The second continuum is C-PCM, with 1.2 times the van der Waals radii (1.32 Å for H, and at least 2.4 Å for metals) and no surface tensions. The values in a vacuum are on the same structures. There most ions with two or more negative charges don't bind their last electrons, which only the basis holds in. CCSD(T) is a composite estimate of its basis limit in a vacuum, with ωB97M-V's solvation energy added: Hartree–Fock in quadruple zeta, MP2's correlation extrapolated from triple and quadruple zeta (both by PySCF), and Psi4's DLPNO-CCSD(T) less its local MP2 in triple zeta, with its normal cut-offs, but for a tight one on pairs and looser ones on triples. The bases are jun-cc-pV(n+d)Z for H, B to F and Al to Cl, cc-pwCVnZ for the d block, and aug-cc-pwCVnZ less its highest diffuse shell for the heavier p block, with core potentials from Cu on. The d block's outer cores and the heavier p block's d shells are correlated, and other cores are frozen. On 14 small reactions of ours, the local approximation was 0.014 eV (0.6% of their mean size) from canonical CCSD(T) on average, and at most 0.04 eV (3%), and bound every complex a little too weakly.", "charges_and_bond_orders": "Charges, Wiberg's bond orders (both in intrinsic atomic orbitals) and frontier levels are ωB97M-V's in SMD. Atoms are numbered by their lines in that point's own structure, and angles are in degrees.", "free_energies": "A free energy adds to each method's energy the zero-point and thermal terms of a rigid rotor and harmonic oscillator, with Grimme's free-rotor entropy for soft modes, at 1 mol/L. Each state is the lowest arrangement that was found for it, with no symmetry number or entropy of conformers, so values are for one bond. Changes of conformer and of hydrogen bonds, the moves of protons away from an intermediate's centre or within the reactants' and products' complexes, and a metal's uptake of water are all taken to be fast.", "barriers_and_rates": "The barrier is the largest rise in free energy along the path, from the separate reactants, their complex, or any intermediate that is reached before that rise's top. B3LYP-D4, with estimated thermal terms, judges which minima off the path are so reached. But where such a minimum seemed deep enough to raise the barrier, and its way in lay within about 30 kJ/mol of that top, ωB97M-V at 25 °C settles it for all methods. Every method's barrier is along the path that is lowest by ωB97M-V, which needn't be its own lowest. Rates are Eyring's, with no tunnelling or recrossing. The continuum is that of pure water at 25 °C at every temperature, which is a rough stand-in for a hot or concentrated bath, and its own entropy is counted in the energy. Bringing molecules together costs a gas's entropy here, so a barrier from the separate reactants probably grows too fast with temperature, by roughly 15 kJ/mol in 100 K, and these rates give no reliable activation energy."}, "known_errors": "These calculations missed their check against measurements, in every method. On 31 measured rates of molecules in water, ωB97M-V's barriers are 13 kJ/mol (17%) off on average, which is over a hundredfold in rate. It orders 49 of 53 clearly different pairs of molecules' rates rightly, but its differences are about as far off as the measured ones are large. Against 19 etch rates of Si, Ge and their compounds, each taken as one site's barrier, it's 27 kJ/mol (30%) off, and orders only 16 of 21 clear pairs rightly, so it doesn't predict selectivities. Its 22 activation energies are 30 kJ/mol (51%) too low on average. No molecule tested an oxidation, fluoride's attack on Si, or any bond of Si or Ge but Si–O, and nothing tested HfO₂, ZrO₂, a low-k film or any III–V compound but AlN. For metals, ωB97M-V's barriers are 15 kJ/mol (29%) too low on average for eight exchanges on dissolved Al and Ga. Against nine etch rates of metals' oxides they are 44 (54%) too low, and order only 8 of 14 clear pairs rightly. In our own tests, three new searches in place of the one, with an earlier and less thorough way of following them up, moved 102 barriers by 4 kJ/mol (6%) on average, 13 of them by over 10, and by at most 26. Converging and vibrating the structures again in a triple-zeta basis on every atom moved 21 smaller cases' barriers by 1.2 kJ/mol (1.4%) on average, and by at most 4. The forces leave out the grid's response. Adding it, on a finer grid, moved 34 structures' free energies by 0.3 kJ/mol on average (0.4% of a typical barrier), and by at most 3.", "separate_reactants": {"about": "The zero of every level is the cluster alone at 1 mol/L, and the etchant together with its waters at 1 mol/L, each in the continuum. Its metal has taken up no more water there, so the other levels include any that it then binds.", "cluster": {"centre": "W6", "centre's_charge": 2.16, "centre's_neighbours": [{"atoms": "W6–O5", "group": "O(W), which leaves", "length_ang": 1.892, "bond_order": 0.8, "charge": -0.81, "hydrogen_bonds_accepted": 0}, {"atoms": "W6–O7", "group": "OH", "length_ang": 1.877, "bond_order": 0.91, "charge": -0.78, "hydrogen_bonds_accepted": 0, "angle_from_the_leaving_atom": 113}, {"atoms": "W6–O8", "group": "O", "length_ang": 1.726, "bond_order": 1.68, "charge": -0.71, "hydrogen_bonds_accepted": 0, "angle_from_the_leaving_atom": 110}, {"atoms": "W6–O9", "group": "O", "length_ang": 1.725, "bond_order": 1.69, "charge": -0.71, "hydrogen_bonds_accepted": 0, "angle_from_the_leaving_atom": 109}], "highest_filled_eV": -11.31, "lowest_empty_eV": 0.129, "imaginary_modes_counted_as_real_per_cm": ["20i"]}, "etchant_with_its_waters": {"molecules": "H₃NO + 3 H₂O", "highest_filled_eV": -10.059}}, "mechanism": "binding first: the metal takes a new group, beside its waters or in place of one, and the bond breaks afterwards", "lowest_path_found": [{"point": "the reactants' complex", "molecules": "W₂H₅O₉⁻ + H₄NO⁺ + H₂O", "free_energy_at_25_C_kJ_per_mol": {"ωB97M-V": -54.4, "PBE0-D3(BJ)": -56.6, "r²SCAN-D4": -68.7, "LC-ωPBE-D3(BJ)": -59.3, "ωB97M-V in C-PCM": -80.2}, "energy_without_thermal_terms_by_ωB97M-V_kJ_per_mol": -142.3, "centre": "W6", "centre's_charge": 2.07, "centre's_neighbours": [{"atoms": "W6–O5", "group": "O(W), which leaves", "length_ang": 1.949, "bond_order": 0.68, "charge": -0.84, "hydrogen_bonds_accepted": 0}, {"atoms": "W6–O7", "group": "O", "length_ang": 1.754, "bond_order": 1.53, "charge": -0.73, "hydrogen_bonds_accepted": 1, "angle_from_the_leaving_atom": 97}, {"atoms": "W6–O8", "group": "O", "length_ang": 1.731, "bond_order": 1.71, "charge": -0.68, "hydrogen_bonds_accepted": 0, "angle_from_the_leaving_atom": 100}, {"atoms": "W6–O9", "group": "OH", "length_ang": 1.934, "bond_order": 0.78, "charge": -0.83, "hydrogen_bonds_accepted": 0, "angle_from_the_leaving_atom": 152}, {"atoms": "W6–O12", "group": "OH₂", "length_ang": 2.337, "bond_order": 0.22, "charge": -0.75, "hydrogen_bonds_accepted": 0, "angle_from_the_leaving_atom": 82}, {"atoms": "W6–O14", "group": "OH₂", "length_ang": 2.3, "bond_order": 0.24, "charge": -0.74, "hydrogen_bonds_accepted": 0, "angle_from_the_leaving_atom": 77}]}, {"point": "saddle 1", "what": "Between the two ends of its descents, W6–O10 forms and H17 moves from O10 to O13.", "unstable_mode_per_cm": "302i", "that_mode_mostly_changes": ["O13–H17", "O10–H17"], "free_energy_at_25_C_kJ_per_mol": {"ωB97M-V": -39.7, "PBE0-D3(BJ)": -27.7, "r²SCAN-D4": -52.5, "LC-ωPBE-D3(BJ)": -44.7, "ωB97M-V in C-PCM": -77.8}, "energy_without_thermal_terms_by_ωB97M-V_kJ_per_mol": -113.7, "centre": "W6", "centre's_charge": 2.04, "centre's_neighbours": [{"atoms": "W6–O5", "group": "O(W), which leaves", "length_ang": 1.867, "bond_order": 0.92, "charge": -0.88, "hydrogen_bonds_accepted": 0}, {"atoms": "W6–O7", "group": "O", "length_ang": 1.739, "bond_order": 1.63, "charge": -0.74, "hydrogen_bonds_accepted": 0, "angle_from_the_leaving_atom": 105}, {"atoms": "W6–O8", "group": "O", "length_ang": 1.753, "bond_order": 1.55, "charge": -0.78, "hydrogen_bonds_accepted": 0, "angle_from_the_leaving_atom": 100}, {"atoms": "W6–O9", "group": "OH", "length_ang": 1.942, "bond_order": 0.74, "charge": -0.85, "hydrogen_bonds_accepted": 0, "angle_from_the_leaving_atom": 141}, {"atoms": "W6–O10", "group": "OH(N)", "length_ang": 2.525, "bond_order": 0.14, "charge": -0.54, "hydrogen_bonds_accepted": 0, "angle_from_the_leaving_atom": 76}, {"atoms": "W6–O14", "group": "OH₂", "length_ang": 2.392, "bond_order": 0.19, "charge": -0.74, "hydrogen_bonds_accepted": 0, "angle_from_the_leaving_atom": 78}], "other_changing_bonds": [{"atoms": "O10–H17", "length_ang": 1.165, "bond_order": 0.46}, {"atoms": "O13–H17", "length_ang": 1.24, "bond_order": 0.38}]}, {"point": "intermediate 1", "what": "an intermediate with the bond whole, and a new group other than water on the metal", "molecules": "W₂H₁₁NO₁₁", "free_energy_at_25_C_kJ_per_mol": {"ωB97M-V": -71.0, "PBE0-D3(BJ)": -54.5, "r²SCAN-D4": -78.5, "LC-ωPBE-D3(BJ)": -75.1, "ωB97M-V in C-PCM": -111.1}, "energy_without_thermal_terms_by_ωB97M-V_kJ_per_mol": -154.1, "centre": "W6", "centre's_charge": 2.04, "centre's_neighbours": [{"atoms": "W6–O5", "group": "O(W), which leaves", "length_ang": 1.922, "bond_order": 0.75, "charge": -0.83, "hydrogen_bonds_accepted": 0}, {"atoms": "W6–O7", "group": "O", "length_ang": 1.74, "bond_order": 1.64, "charge": -0.74, "hydrogen_bonds_accepted": 0, "angle_from_the_leaving_atom": 100}, {"atoms": "W6–O8", "group": "O", "length_ang": 1.745, "bond_order": 1.62, "charge": -0.75, "hydrogen_bonds_accepted": 0, "angle_from_the_leaving_atom": 100}, {"atoms": "W6–O9", "group": "OH", "length_ang": 1.977, "bond_order": 0.67, "charge": -0.85, "hydrogen_bonds_accepted": 0, "angle_from_the_leaving_atom": 152}, {"atoms": "W6–O10", "group": "O(N)", "length_ang": 2.217, "bond_order": 0.32, "charge": -0.62, "hydrogen_bonds_accepted": 1, "angle_from_the_leaving_atom": 80}, {"atoms": "W6–O12", "group": "OH₂", "length_ang": 2.396, "bond_order": 0.19, "charge": -0.75, "hydrogen_bonds_accepted": 0, "angle_from_the_leaving_atom": 80}]}, {"point": "saddle 2", "what": "Between the two ends of its descents, W6–O5 breaks.", "unstable_mode_per_cm": "35i", "that_mode_mostly_changes": ["O5–W6"], "free_energy_at_25_C_kJ_per_mol": {"ωB97M-V": -29.2, "PBE0-D3(BJ)": -17.1, "r²SCAN-D4": -39.1, "LC-ωPBE-D3(BJ)": -33.0, "ωB97M-V in C-PCM": -65.7}, "energy_without_thermal_terms_by_ωB97M-V_kJ_per_mol": -109.9, "centre": "W6", "centre's_charge": 2.09, "centre's_neighbours": [{"atoms": "W6–O5", "group": "O(W), which leaves", "length_ang": 3.298, "bond_order": 0, "charge": -0.73, "hydrogen_bonds_accepted": 1}, {"atoms": "W6–O7", "group": "O", "length_ang": 1.76, "bond_order": 1.51, "charge": -0.75, "hydrogen_bonds_accepted": 1, "angle_from_the_leaving_atom": 83}, {"atoms": "W6–O8", "group": "O", "length_ang": 1.734, "bond_order": 1.65, "charge": -0.73, "hydrogen_bonds_accepted": 0, "angle_from_the_leaving_atom": 168}, {"atoms": "W6–O9", "group": "OH", "length_ang": 1.927, "bond_order": 0.79, "charge": -0.85, "hydrogen_bonds_accepted": 0, "angle_from_the_leaving_atom": 71}, {"atoms": "W6–O10", "group": "O(N)", "length_ang": 2.119, "bond_order": 0.44, "charge": -0.64, "hydrogen_bonds_accepted": 0, "angle_from_the_leaving_atom": 64}, {"atoms": "W6–O13", "group": "OH", "length_ang": 1.951, "bond_order": 0.74, "charge": -0.86, "hydrogen_bonds_accepted": 0, "angle_from_the_leaving_atom": 82}]}, {"point": "the products' complex", "molecules": "WH₆O₆ + WH₅NO₅", "free_energy_at_25_C_kJ_per_mol": {"ωB97M-V": -33.3, "PBE0-D3(BJ)": -24.4, "r²SCAN-D4": -44.5, "LC-ωPBE-D3(BJ)": -38.1, "ωB97M-V in C-PCM": -65.9}, "energy_without_thermal_terms_by_ωB97M-V_kJ_per_mol": -109.8, "centre": "W6", "centre's_charge": 2.1, "centre's_neighbours": [{"atoms": "W6–O5", "group": "OH(W), which leaves", "length_ang": 3.93, "bond_order": 0, "charge": -0.82, "hydrogen_bonds_accepted": 1}, {"atoms": "W6–O7", "group": "O", "length_ang": 1.737, "bond_order": 1.65, "charge": -0.74, "hydrogen_bonds_accepted": 0}, {"atoms": "W6–O8", "group": "O", "length_ang": 1.755, "bond_order": 1.5, "charge": -0.76, "hydrogen_bonds_accepted": 1}, {"atoms": "W6–O9", "group": "OH", "length_ang": 1.93, "bond_order": 0.78, "charge": -0.85, "hydrogen_bonds_accepted": 0}, {"atoms": "W6–O10", "group": "O(N)", "length_ang": 2.104, "bond_order": 0.46, "charge": -0.63, "hydrogen_bonds_accepted": 0}, {"atoms": "W6–O13", "group": "OH", "length_ang": 1.952, "bond_order": 0.74, "charge": -0.85, "hydrogen_bonds_accepted": 0}]}], "barrier": {"at_25_C_kJ_per_mol": {"ωB97M-V": 41.8, "PBE0-D3(BJ)": 39.5, "r²SCAN-D4": 39.4, "LC-ωPBE-D3(BJ)": 42.1, "ωB97M-V in C-PCM": 45.4}, "range_over_the_methods_kJ_per_mol": 6.0, "that_range_as_percent_of_ωB97M-V's_barrier": 14, "by_ωB97M-V_it_runs": "from intermediate 1 to saddle 2", "its_parts_by_ωB97M-V_kJ_per_mol": {"energy_in_a_vacuum": 15.2, "the_continuum": 29.0, "zero_point_energy": -4.3, "thermal_enthalpy": -2.0, "minus_T_times_entropy": 4.0}, "the_same_rise_by_the_structures'_B3LYP-D4_kJ_per_mol": 41.8}, "rates": [{"celsius": 25, "barrier_by_ωB97M-V_kJ_per_mol": 41.8, "log10_of_the_rate_per_second_with_1_mol_per_L_of_etchant": {"ωB97M-V": 5.5, "PBE0-D3(BJ)": 5.9, "r²SCAN-D4": 5.9, "LC-ωPBE-D3(BJ)": 5.4, "ωB97M-V in C-PCM": 4.8}}, {"celsius": 80, "barrier_by_ωB97M-V_kJ_per_mol": 42.6, "log10_of_the_rate_per_second_with_1_mol_per_L_of_etchant": {"ωB97M-V": 6.6, "PBE0-D3(BJ)": 7.0, "r²SCAN-D4": 6.9, "LC-ωPBE-D3(BJ)": 6.5, "ωB97M-V in C-PCM": 6.0}}], "another_path": {"mechanism": "binding first: the metal takes a new group, beside its waters or in place of one, and the bond breaks afterwards", "points": ["the reactants' complex", "saddle 1", "intermediate 1", {"point": "saddle 3", "what": "Between the two ends of its descents, H17 moves from O12 to O5.", "unstable_mode_per_cm": "659i", "that_mode_mostly_changes": ["O12–H17", "O5–H17"], "free_energy_at_25_C_kJ_per_mol": {"ωB97M-V": -23.5, "PBE0-D3(BJ)": -25.7, "r²SCAN-D4": -42.2, "LC-ωPBE-D3(BJ)": -30.3, "ωB97M-V in C-PCM": -39.4}, "energy_without_thermal_terms_by_ωB97M-V_kJ_per_mol": -95.6, "centre": "W6", "centre's_charge": 2.05, "centre's_neighbours": [{"atoms": "W6–O5", "group": "OH(W), which leaves", "length_ang": 2.271, "bond_order": 0.26, "charge": -0.86, "hydrogen_bonds_accepted": 0}, {"atoms": "W6–O7", "group": "O", "length_ang": 1.738, "bond_order": 1.65, "charge": -0.71, "hydrogen_bonds_accepted": 0, "angle_from_the_leaving_atom": 88}, {"atoms": "W6–O8", "group": "O", "length_ang": 1.733, "bond_order": 1.69, "charge": -0.69, "hydrogen_bonds_accepted": 0, "angle_from_the_leaving_atom": 167}, {"atoms": "W6–O9", "group": "OH", "length_ang": 1.923, "bond_order": 0.81, "charge": -0.81, "hydrogen_bonds_accepted": 0, "angle_from_the_leaving_atom": 80}, {"atoms": "W6–O10", "group": "O(N)", "length_ang": 2.046, "bond_order": 0.53, "charge": -0.59, "hydrogen_bonds_accepted": 0, "angle_from_the_leaving_atom": 82}, {"atoms": "W6–O13", "group": "OH₂", "length_ang": 2.287, "bond_order": 0.24, "charge": -0.73, "hydrogen_bonds_accepted": 0, "angle_from_the_leaving_atom": 81}], "other_changing_bonds": [{"atoms": "O5–H17", "length_ang": 1.191, "bond_order": 0.43}, {"atoms": "O12–H17", "length_ang": 1.223, "bond_order": 0.4}]}, {"point": "intermediate 2", "what": "an intermediate with the bond whole, and a new group other than water on the metal", "molecules": "W₂H₁₁NO₁₁", "free_energy_at_25_C_kJ_per_mol": {"ωB97M-V": -43.9, "PBE0-D3(BJ)": -24.1, "r²SCAN-D4": -47.7, "LC-ωPBE-D3(BJ)": -47.5, "ωB97M-V in C-PCM": -79.5}, "energy_without_thermal_terms_by_ωB97M-V_kJ_per_mol": -123.3, "centre": "W6", "centre's_charge": 2.05, "centre's_neighbours": [{"atoms": "W6–O5", "group": "OH(W), which leaves", "length_ang": 2.405, "bond_order": 0.19, "charge": -0.82, "hydrogen_bonds_accepted": 0}, {"atoms": "W6–O7", "group": "O", "length_ang": 1.745, "bond_order": 1.61, "charge": -0.76, "hydrogen_bonds_accepted": 0, "angle_from_the_leaving_atom": 85}, {"atoms": "W6–O8", "group": "O", "length_ang": 1.739, "bond_order": 1.65, "charge": -0.73, "hydrogen_bonds_accepted": 0, "angle_from_the_leaving_atom": 170}, {"atoms": "W6–O9", "group": "OH", "length_ang": 1.923, "bond_order": 0.8, "charge": -0.83, "hydrogen_bonds_accepted": 0, "angle_from_the_leaving_atom": 82}, {"atoms": "W6–O10", "group": "O(N)", "length_ang": 2.248, "bond_order": 0.3, "charge": -0.63, "hydrogen_bonds_accepted": 1, "angle_from_the_leaving_atom": 77}, {"atoms": "W6–O13", "group": "OH", "length_ang": 1.979, "bond_order": 0.66, "charge": -0.86, "hydrogen_bonds_accepted": 1, "angle_from_the_leaving_atom": 78}]}, {"point": "saddle 4", "what": "Between the two ends of its descents, W6–O5 breaks.", "unstable_mode_per_cm": "65i", "that_mode_mostly_changes": ["O5–W6"], "free_energy_at_25_C_kJ_per_mol": {"ωB97M-V": -25.8, "PBE0-D3(BJ)": -13.0, "r²SCAN-D4": -35.5, "LC-ωPBE-D3(BJ)": -29.5, "ωB97M-V in C-PCM": -58.7}, "energy_without_thermal_terms_by_ωB97M-V_kJ_per_mol": -109.5, "centre": "W6", "centre's_charge": 2.09, "centre's_neighbours": [{"atoms": "W6–O5", "group": "OH(W), which leaves", "length_ang": 3.118, "bond_order": 0.04, "charge": -0.82, "hydrogen_bonds_accepted": 1}, {"atoms": "W6–O7", "group": "O", "length_ang": 1.733, "bond_order": 1.66, "charge": -0.72, "hydrogen_bonds_accepted": 0, "angle_from_the_leaving_atom": 170}, {"atoms": "W6–O8", "group": "O", "length_ang": 1.759, "bond_order": 1.51, "charge": -0.75, "hydrogen_bonds_accepted": 1, "angle_from_the_leaving_atom": 83}, {"atoms": "W6–O9", "group": "OH", "length_ang": 1.93, "bond_order": 0.78, "charge": -0.84, "hydrogen_bonds_accepted": 0, "angle_from_the_leaving_atom": 76}, {"atoms": "W6–O10", "group": "O(N)", "length_ang": 2.125, "bond_order": 0.43, "charge": -0.64, "hydrogen_bonds_accepted": 0, "angle_from_the_leaving_atom": 67}, {"atoms": "W6–O13", "group": "OH", "length_ang": 1.953, "bond_order": 0.73, "charge": -0.86, "hydrogen_bonds_accepted": 0, "angle_from_the_leaving_atom": 74}]}, "the products' complex"], "barrier_at_25_C_kJ_per_mol": {"ωB97M-V": 47.5, "PBE0-D3(BJ)": 43.6, "r²SCAN-D4": 43.0, "LC-ωPBE-D3(BJ)": 45.6, "ωB97M-V in C-PCM": 71.6}}, "net_reaction": {"about": "That bond's reaction with the neutral reagent, between separate molecules in the continuum with no explicit water, each at 1 mol/L but for water, which is pure. Against eight measured equilibria, ωB97M-V's net reactions are 28 kJ/mol (109%) too favourable for the four in which HF replaces a borate's OH, and 6 (47%) off on average for the rest.", "smiles": "NO + [O]=[W](=[O])([OH])[O][W](=[O])(=[O])[OH] >> N[O][W](=[O])(=[O])[OH] + [O]=[W](=[O])([OH])[OH]", "free_energy_at_25_C_kJ_per_mol": {"ωB97M-V": -18.0, "PBE0-D3(BJ)": -21.6, "r²SCAN-D4": -26.1, "LC-ωPBE-D3(BJ)": -19.9, "CCSD(T)": -12.9, "ωB97M-V in C-PCM": -31.9}, "energy_without_thermal_terms_by_ωB97M-V_kJ_per_mol": -16.5}, "other_saddles_or_held_points": {"about": "These are the structures' own B3LYP-D4 energies, with no thermal terms, above the reactants' complex. None is on the paths above.", "list": [{"between": ["intermediate 1", "an intermediate with the bond whole, and a new group other than water on the metal"], "is_a_saddle": true, "energy_kJ_per_mol": 24.3, "changing_bonds_ang": ["O–H 1.24", "O–H 1.56", "O–H 1.02", "O–H 1.18"]}, {"between": ["the reactants' complex", "an intermediate with the bond whole, and a new group other than water on the metal"], "is_a_saddle": true, "energy_kJ_per_mol": 39.5, "changing_bonds_ang": ["W–O 3.51"]}, {"between": ["intermediate 2", "an intermediate with the bond whole, and a new group other than water on the metal"], "is_a_saddle": true, "energy_kJ_per_mol": 52.6, "changing_bonds_ang": ["O–H 1.25", "O–H 1.17"]}, {"between": ["intermediate 2", "a side reaction's product"], "is_a_saddle": true, "energy_kJ_per_mol": 54.0, "changing_bonds_ang": ["W–O 3.32", "O–H 1.24", "O–H 1.18"]}, {"between": ["the products' complex", "an intermediate with the bond whole, and a new group other than water on the metal"], "is_a_saddle": true, "energy_kJ_per_mol": 59.1, "changing_bonds_ang": ["O–W 3.05"]}]}, "starts_in_the_search": 8163, "series": ["MO₂(OH)–OMO₂OH, in which what changes is the element M", "WO₂(OH)–OWO₂OH with each etchant"], "structures_ang": {"the separate cluster": ["O -0.228 2.588 -0.839", "W -0.956 1.049 -1.123", "O -0.570 0.574 -2.736", "O -2.811 1.260 -0.918", "O -0.239 -0.227 0.076", "W 1.154 -0.671 1.278", "O 2.332 -1.953 0.576", "O 2.083 0.738 1.639", "O 0.449 -1.233 2.748", "H -3.438 0.774 -1.482", "H 2.223 -2.899 0.780"], "the reactants' complex": ["O -2.643 1.062 3.015", "W -1.306 1.077 1.878", "O -1.611 2.330 0.646", "O 0.184 1.467 2.751", "O -1.140 -0.600 1.061", "W -0.590 -1.730 -0.429", "O -1.440 -0.858 -1.692", "O -1.580 -3.117 -0.131", "O 0.749 -2.662 -1.469", "O -0.241 2.236 -1.502", "N -1.118 1.722 -2.462", "O 1.089 -0.117 -0.630", "O 2.187 -0.111 1.842", "O 0.838 -2.348 1.265", "H -0.648 1.782 -3.376", "H 1.489 -2.119 -1.783", "H -0.788 2.321 -0.634", "H -1.986 2.280 -2.507", "H -1.339 0.705 -2.246", "H 0.749 0.767 -0.884", "H 1.630 0.010 0.188", "H 3.077 0.024 2.199", "H 1.581 0.527 2.295", "H 1.458 -3.042 0.988", "H 1.399 -1.605 1.617"], "saddle 1": ["O -0.817 1.713 2.736", "W -1.525 0.883 1.138", "O -2.487 -0.431 1.760", "O -2.673 2.156 0.792", "O 0.229 -0.125 1.059", "W 1.295 -1.557 0.512", "O 1.723 -2.388 1.979", "O 2.764 -0.711 0.069", "O 1.321 -3.011 -0.775", "O 0.554 -0.492 -1.655", "N 1.300 0.672 -1.852", "O 0.062 2.440 0.032", "O -1.566 0.280 -0.840", "O -0.861 -2.578 0.693", "H 0.898 1.459 -1.287", "H 1.308 -2.741 -1.706", "H -0.510 -0.135 -1.338", "H 1.319 0.924 -2.850", "H 2.260 0.491 -1.506", "H 0.733 2.761 0.658", "H -0.384 3.238 -0.298", "H -0.108 1.225 3.186", "H -2.055 0.853 -1.449", "H -1.224 -2.919 -0.139", "H -1.557 -2.007 1.083"], "intermediate 1": ["O 1.393 -0.319 2.155", "W 1.299 1.228 1.338", "O 2.948 1.766 1.239", "O 0.782 2.407 2.791", "O 1.034 0.561 -0.436", "W 0.577 -0.784 -1.731", "O 0.269 0.235 -3.108", "O 2.159 -1.455 -2.031", "O -0.442 -2.374 -2.316", "O -1.411 -0.440 -0.812", "N -2.266 -1.515 -0.641", "O 0.557 -2.118 0.259", "O 0.604 3.140 0.150", "O -1.002 1.018 1.308", "H -3.233 -1.246 -0.875", "H -0.001 -3.228 -2.192", "H 0.855 3.130 -0.789", "H -1.939 -2.275 -1.281", "H -2.242 -1.859 0.332", "H 1.115 -2.908 0.195", "H 0.887 -1.615 1.043", "H -0.116 2.343 3.152", "H 0.925 3.985 0.506", "H -1.490 1.853 1.239", "H -1.264 0.471 0.506"], "saddle 2": ["O -0.101 -0.841 -1.633", "W 1.269 -1.198 -0.277", "O 1.127 -2.924 -0.172", "O 3.094 -1.074 0.334", "O 0.377 -0.619 1.107", "W -1.690 1.900 0.601", "O -0.385 2.478 -0.428", "O -3.032 2.977 0.387", "O -2.206 0.421 -0.521", "O -2.265 0.491 2.076", "N -2.300 -0.860 1.782", "O 2.464 -1.374 -2.293", "O -0.836 2.555 2.228", "O 1.790 0.999 -0.770", "H -2.752 -1.011 0.862", "H -1.466 -0.074 -0.964", "H -2.813 -1.361 2.520", "H 2.012 -1.844 -3.014", "H -1.323 -1.212 1.708", "H 3.337 -1.789 -2.203", "H 3.476 -0.182 0.364", "H 0.995 1.600 -0.683", "H -1.058 2.096 3.053", "H 0.121 -0.311 -2.414", "H 2.164 1.156 -1.652"], "the products' complex": ["O 1.474 -1.454 -0.477", "W -0.185 -2.002 -0.379", "O -0.474 -2.777 -1.901", "O 0.011 -3.598 0.690", "O -1.097 -0.320 -0.778", "W 1.373 2.331 0.746", "O 2.712 3.321 1.238", "O 0.968 1.222 2.044", "O 2.359 1.081 -0.347", "O 0.302 2.519 -1.056", "N 0.431 1.592 -2.085", "O -0.258 -1.123 1.750", "O 0.014 3.692 1.075", "O -2.380 -2.407 0.337", "H 0.132 2.027 -2.968", "H 2.070 0.131 -0.369", "H -0.170 0.761 -1.862", "H -1.135 -1.076 2.162", "H 1.414 1.278 -2.163", "H 0.168 -0.229 1.872", "H 0.170 -3.479 1.640", "H -3.078 -2.001 -0.204", "H -0.850 3.599 0.645", "H -2.616 -3.345 0.431", "H -1.355 0.257 -0.041"], "saddle 3": ["O -1.952 0.192 2.490", "W -1.047 -0.815 1.355", "O -2.090 -2.045 0.625", "O 0.305 -1.605 2.186", "O -0.323 0.209 -0.059", "W 0.631 -0.437 -2.016", "O 2.009 0.536 -1.596", "O 1.026 -1.109 -3.564", "O -0.648 0.839 -2.674", "O 1.325 -1.972 -0.854", "N 2.237 -1.763 0.171", "O 0.057 2.562 0.323", "O -1.072 -1.959 -1.930", "O -0.980 2.786 2.712", "H 2.777 -0.892 0.020", "H -1.040 1.473 -2.053", "H -0.117 1.368 0.127", "H 2.891 -2.559 0.202", "H 1.713 -1.704 1.083", "H 1.012 2.739 0.351", "H -0.307 2.746 1.250", "H -1.764 -1.809 -2.595", "H -1.534 -2.083 -1.060", "H -1.720 3.411 2.766", "H -1.391 1.890 2.740"], "intermediate 2": ["O -0.698 -2.021 2.921", "W -0.746 -1.784 1.010", "O -2.436 -1.422 0.825", "O -0.565 -3.429 0.487", "O -0.165 -0.889 -0.672", "W -0.982 0.885 -2.075", "O -1.447 -0.391 -3.170", "O -1.430 2.348 -2.902", "O -2.420 0.852 -0.798", "O -0.069 1.980 -0.337", "N 1.267 2.356 -0.411", "O -0.225 0.329 1.681", "O 0.947 0.865 -2.512", "O 1.580 -1.767 1.223", "H 1.764 2.112 0.460", "H -2.571 0.083 -0.209", "H 0.759 -1.062 -0.915", "H 1.352 3.373 -0.559", "H 1.697 1.847 -1.218", "H -0.702 0.678 2.449", "H 0.095 -2.397 3.337", "H 1.943 -1.040 1.757", "H 1.318 0.057 -2.897", "H -0.241 1.022 0.951", "H 1.973 -2.583 1.575"], "saddle 4": ["O -1.459 -1.813 2.845", "W -1.179 -0.503 1.456", "O -2.417 0.603 1.959", "O -1.877 -1.308 0.069", "O -0.026 0.741 0.494", "W 0.978 -0.246 -2.287", "O 1.452 -0.516 -3.932", "O 1.361 -1.713 -1.396", "O -0.930 -0.525 -2.342", "O 0.299 1.768 -2.318", "N -0.928 2.082 -1.762", "O 0.216 0.271 3.171", "O 2.477 0.713 -1.481", "O 0.679 -1.857 1.175", "H -0.871 1.962 -0.730", "H -1.344 -0.881 -1.516", "H 0.934 0.770 0.628", "H -1.651 1.426 -2.111", "H -1.181 3.050 -2.003", "H 1.042 0.738 2.963", "H -0.877 -2.590 2.840", "H 0.991 -1.840 0.225", "H 2.423 1.681 -1.522", "H 0.437 -0.383 3.855", "H 1.450 -1.630 1.720"]}, "run_times": ["search by a learned potential (OrbMol-v2) plus a model of solvation (25 atoms): 540 s on 32 vCPUs (AMD EPYC).", "convergence of saddles, with the descents to their ends, by B3LYP-D4 in C-PCM water, in PySCF, 15 runs (25 atoms): 322 to 1,719 s each on 16 vCPUs (AMD EPYC, Intel Xeon).", "relaxation of the lowest candidates by B3LYP-D4 in C-PCM water, in PySCF, 10 runs (25 atoms): 293 to 777 s each on 16 vCPUs (AMD EPYC, Intel Xeon).", "search by a learned potential (OrbMol-v2) plus a model of solvation, 6 runs (5 to 25 atoms): 11 to 2,099 s each on 16 vCPUs (AMD EPYC, Intel Xeon).", "vibrations by B3LYP-D4 in C-PCM water, in PySCF, 9 runs (25 atoms): 638 to 957 s each on 32 vCPUs (AMD EPYC).", "def2-TZVPD single points in PySCF, in four functionals in SMD water, and in ωB97M-V also in C-PCM and a vacuum, 20 runs (25 atoms): 848 to 1,255 s each on 8 vCPUs (AMD EPYC, Intel Xeon).", "relaxation of the lowest candidates by B3LYP-D4 in C-PCM water, in PySCF (11 atoms): 675 s on 8 vCPUs (Intel Xeon).", "vibrations by B3LYP-D4 in C-PCM water, in PySCF (11 atoms): 156 s on 16 vCPUs (AMD EPYC).", "relaxation of the lowest candidates by B3LYP-D4 in C-PCM water, in PySCF, 6 runs (5 to 14 atoms): 19 to 208 s each on 4 vCPUs (AMD EPYC).", "vibrations by B3LYP-D4 in C-PCM water, in PySCF, 6 runs (5 to 14 atoms): 11 to 228 s each on 4 vCPUs (AMD EPYC, Intel Xeon).", "def2-TZVPD single points in PySCF, in four functionals in SMD water, and in ωB97M-V also in C-PCM and a vacuum, 7 runs (5 to 14 atoms): 28 to 511 s each on 4 vCPUs (AMD EPYC, Intel Xeon).", "search by a learned potential (OrbMol-v2) plus a model of solvation, 3 runs (5 to 9 atoms): 72 to 212 s each on 4 vCPUs (AMD EPYC, Intel Xeon)."]}